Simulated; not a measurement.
{"formula": "Pb5ZnGa6S15", "space_group": "Ama2", "property": "refractive index and optical absorption", "method": {"name": "r²SCAN with spin–orbit coupling, by independent particles, with the shift that would give HSE06's gap without the coupling, and without excitons, local fields or phonons", "program": "dft", "known_error": "In our tests it missed 15 measured gaps of compounds of Tl, Pb or Bi by 0.4 eV on average, mostly too low, and eight refractive indices were 4% too high."}, "notes": ["Each transition is smeared by 0.1 eV, which limits how well an onset is placed.", "The remaining notes are on the crystal's structure and ground state.", "The gap in r²SCAN is typically 20 to 30% too narrow, by our tests.", "With spin–orbit coupling a gap in r²SCAN is usually too narrow, so it needn't be nearer the real one than the gap without."], "caution": "The crystal's structure or ground state is in some doubt; see the notes after the results.", "structure": {"cell": {"a": 22.321, "b": 18.152, "c": 6.303}, "sites": [["Pb", "4b", 0.25, 0.1539, 0], ["Pb", "8c", 0.1073, 0.1464, 0.448], ["Pb", "8c", 0.1116, 0.3648, 0.8377], ["Zn", "4a", 0, 0, 0.8696], ["Ga", "4b", 0.25, 0.3101, 0.4518], ["Ga", "4b", 0.25, 0.4714, 0.7926], ["Ga", "8c", 0.028, 0.1959, 0.9314], ["Ga", "8c", 0.1631, 0.4711, 0.3164], ["S", "4b", 0.25, 0.0126, 0.6418], ["S", "4b", 0.25, 0.1867, 0.4232], ["S", "4b", 0.25, 0.347, 0.8062], ["S", "8c", 0.0007, 0.4025, 0.6118], ["S", "8c", 0.0096, 0.3074, 0.0896], ["S", "8c", 0.0824, 0.0083, 0.6314], ["S", "8c", 0.1272, 0.2073, 0.8523], ["S", "8c", 0.1584, 0.3478, 0.3328], ["S", "8c", 0.1691, 0.026, 0.1407]], "relaxed_in": "r²SCAN", "starting_structure": "a measured one from the Crystallography Open Database"}, "values": {"refractive_index_at_long_wavelengths": 2.68, "electronic_permittivity": 7.17, "refractive_index_at_589_nm": 2.95, "refractive_index_at_589_nm_by_polarisation": {"along a": 3.02, "along b": 2.9, "along c": 2.91}, "birefringence_at_long_wavelengths": 0.07, "birefringence_at_589_nm": 0.116, "abbe_number": null, "onset_of_direct_absorption_at_1_per_μm_eV": 2.7, "onset_above_band_gap_eV": 0.07, "onset_of_direct_absorption_at_10_per_μm_eV": 2.93, "direct_absorption_at_589_nm_per_μm": 0, "efficiency_of_an_ideal_solar_cell_0.5_μm_thick_by_direct_absorption_percent": 8.7}, "ground_state": {"method": "r²SCAN", "program": "dft", "energy_above_hull_meV_per_atom": 11, "magnetic_order": "none"}, "notes_on_the_results": {"notes": ["Every transition is moved up by 0.42 eV, which without the coupling would make the least direct gap 3.11 eV, as in HSE06. The coupling narrows r²SCAN's least direct gap by 0.44 eV, to 2.25 eV, which the shift makes 2.66 eV. It narrows r²SCAN's band gap by 0.47 eV, and the same change turns the 3.10 eV in HSE06 into 2.63 eV.", "The polarisations' onsets lie close together: their spread, from where one reaches 1 per μm to where all do, is 0.01 eV.", "Up to 10 eV, the mean ε₂, smoothed by 0.1 eV, has a peak of 9.0 at 5.7 eV.", "The mean index rises by 0.3101 from 656 to 486 nm, for an Abbe number of 6.3, which doesn't count, since the crystal absorbs at or near those wavelengths.", "Sunlight (AM1.5G) offers 4.7 mA/cm² above the band gap of 2.63 eV, of which a film 500 nm thick on a mirror, with no reflection at its front, absorbs 4.1. With only the radiative loss of a perfect absorber with that gap, a film's efficiency would be 8.7%.", "Without the coupling, by the same functional and shift, absorption would reach 1 per μm at 3.17 eV, which is 0.07 eV above its band gap of 3.10 eV; the index at 589 nm would be 2.82; the Abbe number would be 10.1; a film's efficiency would be 3.0%.", "The remaining notes are on the crystal's structure and ground state.", "The ground state's band edges weren't searched for again with spin–orbit coupling, so its gap with that may be too wide."]}, "run_times": {"this_property": ["HSE06 single point with band energies (54 atoms, 5 k-points, bands at 6 k-points): 2.2 min on 32 vCPUs (Intel Xeon).", "r²SCAN+SOC single point with band energies (54 atoms, 12 k-points, with a search for the band edges over many further k-points): 3.0 min on 16 vCPUs (Intel Xeon).", "r²SCAN+SOC single point with independent-particle optics (54 atoms, 20 k-points, 160-point k-mesh for the optics, 968 bands): 86 min on 16 vCPUs (Intel Xeon).", "r²SCAN single point with independent-particle optics, 2 runs (54 atoms, 20 k-points, 484 bands): 3.9 min (k·p interpolation between the k-points) and 9.6 min (160-point k-mesh for the optics) on 16 vCPUs (Intel Xeon).", "Together these used 28 vCPU-hours."]}}